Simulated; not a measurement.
{"material": "amorphous SiO₂/largely crystalline HfO₂ with an oxide layer of 75% Nd and 25% Sm", "family": "dipole layers between amorphous silica and largely crystalline hafnia", "design": {"dopant": "Sm", "codopant": "Nd", "share": 75}, "added_cations_1e14_per_cm2": {"Nd": 5.44, "Sm": 1.81}, "method": "Learned potentials made this structure. NEP89 quenched the two films, and PET-MAD relaxed them, and then, with every mass set to 25 u, melted the middle of the stack at 5000 K, held it at 3200 K for 4.5 ps, cooled it to 1400 K in 9 ps and then to 100 K, and relaxed it. r²SCAN in our DFT code at 500 eV (PAW, Γ point, dipole correction) then relaxed it for up to 12 steps, towards 0.12 eV/Å. Atoms tagged 0 stayed where the potentials put them, and those tagged 2 moved as one body. The undoped stacks' and crystalline oxides' values were calculated beforehand in our DFT code, with the same PAW files. A threshold shift is the vacuum step of a blank, which is the same stack with a layer of HfO₂, less this stack's. The learned potential is poor for open 4f shells, so it melted La in place of Nd, and only the DFT relaxation tells the two apart. There Nd is trivalent, with its 4f electrons held in the core, so their levels are left out of the gap. The learned potential is poor for open 4f shells, so it melted Y in place of Sm, and only the DFT relaxation tells the two apart. There Sm is trivalent, with its 4f electrons held in the core, so their levels are left out of the gap.", "check_against_measurements": "This method missed its check: for six elements, differences between mean shifts were 0.32 V off, where 0.25 was allowed and predicting no change gives 0.44. That supports a large change's direction, and not its size. The other quantities are unchecked. No measured shift was compared for Nd. No measured shift was compared for Sm.", "limits": "There is no silicon channel, gate metal or fixed charge, and the layer was put at the interface by hand. The potentials have no explicit long-range electrostatics. PET-MAD's energies favour large dipoles more than r²SCAN's do, so it probably exaggerates differences between layers. The slab's free faces can set its gap. The melt's height is fixed by an assumed volume for each oxide, which the added thickness mostly repeats.", "note": "This is one small glass. Its step scatters from glass to glass by 0.6 to 1.2 V, depending on the layer, so only the mean of many is a prediction. A state's shares are as our DFT code divides it among the atoms, and another division would give other shares.", "caution": "Some of these results are doubtful; see the notes after them.", "zero_of_the_shifts": "The blank only adds HfO₂ to HfO₂, which should shift nothing, yet its vacuum step lies 0.26 ± 0.05 V from that of the stack with no layer, for an unknown cause. So the zero of these shifts is unsure by about that much, and those from the blank were mostly more negative than the measured ones.", "threshold_shift_of_all_cells_V": {"mean": -0.48, "standard_error": 0.07, "cells": 128, "mean_from_the_stack_with_no_layer": -0.215}, "r2SCAN": {"vacuum_step_hafnia_less_silica_eV": -0.119, "slab_gap_eV": 4.423, "highest_filled_state_shares": {"O": 0.95, "Si": 0.0, "Hf": 0.04, "Nd": 0.01, "Sm": 0.0}, "lowest_empty_state_shares": {"O": 0.5, "Si": 0.06, "Hf": 0.37, "Nd": 0.06, "Sm": 0.01}, "threshold_shift_V": -0.335, "largest_force_left_eV_per_angstrom": 0.092, "dopants": {"Nd": {"effective_coordination_number": 5.23, "oxygen_bond_angstrom": 2.386, "share_of_its_oxygens_on_Si": 0.52, "share_of_its_oxygens_on_Hf": 0.79}, "Sm": {"effective_coordination_number": 5.77, "oxygen_bond_angstrom": 2.358, "share_of_its_oxygens_on_Si": 0.46, "share_of_its_oxygens_on_Hf": 0.62}}, "Si_O_Si_bridges": 38, "oxygens_on_one_Si": 20, "O_O_bonds": 0}, "structure_from_the_learned_potentials": {"cell_angstrom": [10.5, 10.5, 30.0], "elements": "O O Si Si Si O O O Si O O Si O O Si O Si O Si Si O O O O O Si O Si O O O O Si O Si Si O O Si O O O O Si O O O O O O Si O O Si O O O O O O Si O Si O Si Si O O O Si Si O O O O O O O Hf O O Hf O Hf O Hf Hf O Hf O Hf Hf O O Hf O O O Hf O O O O O O Hf O O Hf O O Hf O O Hf O Hf O Hf O Hf Hf Hf O Hf O Hf O O O Hf O O O O O O O O O Hf O O Hf O O Nd O Sm O Nd O Nd Nd Nd O O Nd O O O O O Sm", "tags": "11100011100110011011101000011110000000100010011110101111001111101011100022111121112122111221121122212221122111211111211112212211121212112211111211111111111111111111", "positions_angstrom": [[4.903, 8.386, 10.492], [8.281, 1.75, 11.157], [10.124, 6.446, 10.537], [5.177, 0.056, 7.161], [10.236, 8.836, 7.546], [8.065, 0.122, 8.86], [5.551, 10.032, 15.445], [0.329, 2.031, 12.993], [9.459, 0.65, 16.212], [1.141, 4.42, 7.94], [4.697, 5.555, 5.98], [1.296, 1.08, 12.168], [9.405, 2.251, 16.513], [2.021, 5.082, 5.575], [1.091, 3.98, 6.374], [4.643, 6.936, 15.855], [4.775, 7.606, 11.935], [6.965, 6.523, 7.123], [7.78, 0.403, 10.484], [4.64, 4.086, 9.57], [0.98, 6.244, 9.653], [5.476, 10.496, 8.724], [8.736, 6.607, 9.635], [4.266, 1.364, 6.761], [8.49, 2.088, 7.131], [3.159, 6.142, 6.106], [2.283, 10.496, 5.79], [5.056, 9.973, 10.181], [2.229, 0.197, 13.192], [2.005, 1.984, 10.959], [5.534, 4.275, 10.885], [9.384, 10.019, 6.75], [2.674, 8.983, 6.304], [4.204, 9.258, 6.881], [2.622, 1.268, 6.774], [8.585, 3.684, 6.787], [8.774, 4.814, 7.967], [2.877, 6.382, 7.693], [2.949, 1.449, 9.742], [6.706, 0.15, 6.554], [2.934, 7.616, 5.422], [1.292, 8.655, 7.135], [2.802, 8.865, 15.158], [8.154, 0.487, 7.282], [1.854, 2.555, 6.195], [8.564, 9.631, 11.152], [3.207, 4.876, 9.761], [2.813, 3.536, 14.436], [4.114, 2.55, 9.396], [9.471, 7.399, 7.354], [5.762, 9.91, 17.066], [7.084, 4.106, 6.196], [7.655, 4.536, 12.563], [1.41, 0.322, 17.832], [6.249, 0.142, 11.024], [6.057, 6.595, 12.13], [10.009, 3.853, 5.941], [5.543, 4.683, 8.344], [5.047, 8.776, 13.063], [10.428, 7.854, 11.345], [10.065, 9.293, 10.707], [3.392, 6.853, 12.21], [3.569, 8.018, 16.306], [2.164, 1.002, 8.333], [6.123, 4.946, 12.258], [2.068, 5.464, 8.756], [0.532, 10.362, 11.394], [3.602, 0.133, 10.443], [6.955, 2.848, 14.909], [8.352, 6.4, 7.986], [6.032, 5.204, 6.87], [10.206, 9.215, 9.127], [9.358, 3.3, 22.934], [1.852, 10.161, 22.315], [1.848, 1.655, 20.889], [4.657, 1.471, 13.791], [5.788, 0.764, 17.958], [0.08, 6.581, 18.771], [3.295, 8.561, 22.763], [6.851, 8.728, 17.252], [7.698, 4.424, 20.836], [0.591, 6.422, 16.735], [9.937, 8.644, 24.578], [5.873, 3.794, 21.488], [1.883, 1.566, 24.24], [3.064, 1.524, 22.577], [4.007, 10.176, 14.014], [4.985, 5.632, 21.747], [9.143, 5.718, 13.593], [4.112, 3.343, 22.729], [8.67, 1.382, 22.729], [0.519, 0.055, 20.674], [10.282, 8.691, 20.254], [6.794, 4.717, 23.474], [5.868, 10.464, 21.61], [2.609, 3.262, 18.855], [9.749, 6.994, 22.692], [7.196, 7.707, 24.505], [5.92, 6.581, 23.553], [8.654, 0.024, 17.454], [9.863, 10.136, 22.438], [1.488, 3.516, 22.44], [1.964, 8.612, 24.393], [6.842, 1.884, 21.75], [9.606, 3.95, 14.483], [0.609, 6.887, 24.153], [1.706, 6.776, 22.455], [4.448, 1.265, 20.685], [8.904, 5.109, 19.132], [2.238, 5.306, 20.56], [1.875, 4.992, 24.463], [4.252, 1.985, 18.77], [4.263, 9.179, 17.33], [1.874, 9.668, 18.856], [8.183, 3.986, 16.055], [8.768, 7.699, 13.727], [8.703, 5.204, 22.694], [9.595, 5.179, 17.005], [6.304, 7.583, 20.448], [10.066, 8.16, 16.453], [0.7, 6.914, 20.7], [3.006, 5.137, 22.754], [0.495, 3.349, 24.134], [4.801, 6.904, 19.213], [8.365, 8.504, 23.1], [9.879, 1.384, 24.422], [3.533, 8.465, 19.179], [10.077, 5.242, 20.976], [9.512, 1.432, 20.908], [7.362, 10.297, 23.098], [4.902, 3.096, 14.796], [9.899, 5.175, 24.474], [1.991, 4.993, 16.7], [5.38, 8.352, 22.316], [7.428, 6.882, 22.075], [2.611, 8.159, 20.873], [3.925, 6.728, 23.815], [4.291, 10.485, 23.001], [7.644, 5.695, 15.106], [10.145, 3.49, 19.096], [1.225, 3.544, 20.299], [5.232, 3.559, 19.576], [7.62, 3.902, 18.016], [0.671, 10.234, 24.028], [2.546, 7.404, 17.44], [10.189, 5.409, 11.791], [1.435, 2.967, 16.152], [5.065, 9.329, 20.014], [8.91, 8.507, 18.381], [4.513, 3.173, 16.787], [2.206, 5.111, 12.984], [5.05, 4.572, 13.415], [3.95, 5.128, 18.027], [8.335, 1.862, 18.953], [0.183, 8.866, 14.267], [0.603, 0.216, 16.361], [0.256, 0.947, 18.782], [6.758, 7.822, 14.917], [7.766, 6.828, 19.223], [0.574, 6.353, 14.501], [7.448, 9.27, 20.672], [9.088, 0.261, 14.694], [2.722, 1.155, 17.415], [8.658, 2.293, 13.214]]}, "structure_after_r2SCAN": {"cell_angstrom": [10.5, 10.5, 30.0], "elements": "O O Si Si Si O O O Si O O Si O O Si O Si O Si Si O O O O O Si O Si O O O O Si O Si Si O O Si O O O O Si O O O O O O Si O O Si O O O O O O Si O Si O Si Si O O O Si Si O O O O O O O Hf O O Hf O Hf O Hf Hf O Hf O Hf Hf O O Hf O O O Hf O O O O O O Hf O O Hf O O Hf O O Hf O Hf O Hf O Hf Hf Hf O Hf O Hf O O O Hf O O O O O O O O O Hf O O Hf O O Nd O Sm O Nd O Nd Nd Nd O O Nd O O O O O Sm", "tags": "11100011100110011011101000011110000000100010011110101111001111101011100022111121112122111221121122212221122111211111211112212211121212112211111211111111111111111111", "positions_angstrom": [[4.734, 8.362, 10.301], [8.092, 1.827, 10.984], [10.126, 6.536, 10.499], [5.177, 0.056, 7.161], [10.236, 8.836, 7.546], [8.065, 0.122, 8.86], [5.295, 10.142, 15.159], [0.201, 2.331, 12.83], [9.188, 0.798, 15.921], [1.141, 4.42, 7.94], [4.697, 5.555, 5.98], [1.136, 1.285, 12.088], [9.191, 2.4, 16.211], [2.021, 5.082, 5.575], [1.091, 3.98, 6.374], [4.366, 7.021, 15.49], [4.534, 7.616, 11.752], [6.965, 6.523, 7.123], [7.696, 0.399, 10.45], [4.616, 4.067, 9.539], [0.976, 6.287, 9.622], [5.476, 10.496, 8.724], [8.722, 6.657, 9.62], [4.266, 1.364, 6.761], [8.49, 2.088, 7.131], [3.159, 6.142, 6.106], [2.283, 10.496, 5.79], [4.989, 9.952, 10.15], [1.932, 0.378, 13.184], [1.965, 2.081, 10.89], [5.484, 4.245, 10.855], [9.384, 10.019, 6.75], [2.674, 8.983, 6.304], [4.204, 9.258, 6.881], [2.622, 1.268, 6.774], [8.585, 3.684, 6.787], [8.774, 4.814, 7.967], [2.877, 6.382, 7.693], [2.928, 1.481, 9.735], [6.706, 0.15, 6.554], [2.934, 7.616, 5.422], [1.292, 8.655, 7.135], [2.526, 8.956, 14.893], [8.154, 0.487, 7.282], [1.854, 2.555, 6.195], [8.53, 9.679, 11.152], [3.186, 4.845, 9.732], [2.598, 3.63, 14.242], [4.111, 2.534, 9.334], [9.471, 7.399, 7.354], [5.501, 9.981, 16.775], [7.084, 4.106, 6.196], [7.541, 4.695, 12.395], [1.147, 0.389, 17.526], [6.201, 0.026, 11.028], [5.862, 6.678, 12.001], [10.009, 3.853, 5.941], [5.543, 4.683, 8.344], [4.754, 8.824, 12.847], [10.433, 7.947, 11.328], [10.028, 9.383, 10.686], [3.164, 6.853, 11.977], [3.308, 8.081, 16.01], [2.164, 1.002, 8.333], [5.981, 5.043, 12.178], [2.068, 5.464, 8.756], [0.412, 10.561, 11.282], [3.575, 0.18, 10.474], [6.716, 2.974, 14.727], [8.352, 6.4, 7.986], [6.032, 5.204, 6.87], [10.206, 9.215, 9.127], [9.111, 3.384, 22.64], [1.605, 10.245, 22.021], [1.596, 1.736, 20.597], [4.432, 1.588, 13.536], [5.513, 0.824, 17.675], [-0.152, 6.689, 18.532], [3.048, 8.645, 22.47], [6.588, 8.79, 16.888], [7.433, 4.51, 20.562], [0.315, 6.533, 16.514], [9.689, 8.728, 24.285], [5.609, 3.856, 21.182], [1.636, 1.65, 23.946], [2.816, 1.608, 22.283], [3.778, 10.294, 13.775], [4.75, 5.736, 21.441], [8.918, 5.916, 13.461], [3.865, 3.427, 22.436], [8.422, 1.465, 22.436], [0.279, 0.146, 20.402], [10.047, 8.782, 20.034], [6.546, 4.801, 23.181], [5.624, 10.543, 21.304], [2.302, 3.281, 18.578], [9.502, 7.078, 22.399], [6.948, 7.791, 24.211], [5.673, 6.665, 23.26], [8.312, 0.196, 17.117], [9.616, 10.22, 22.145], [1.24, 3.6, 22.147], [1.716, 8.696, 24.1], [6.614, 1.963, 21.414], [9.443, 4.195, 14.395], [0.362, 6.971, 23.86], [1.459, 6.86, 22.161], [4.222, 1.376, 20.396], [8.613, 5.21, 18.888], [1.987, 5.38, 20.204], [1.628, 5.075, 24.169], [4.007, 2.097, 18.466], [4.013, 9.235, 17.032], [1.615, 9.728, 18.53], [7.913, 4.159, 15.848], [8.539, 7.864, 13.6], [8.455, 5.288, 22.401], [9.133, 5.525, 16.802], [5.996, 7.623, 20.173], [9.955, 8.357, 16.249], [0.44, 7.006, 20.429], [2.759, 5.221, 22.461], [0.248, 3.433, 23.841], [4.518, 6.963, 18.91], [8.118, 8.588, 22.806], [9.631, 1.468, 24.128], [3.276, 8.53, 18.884], [9.834, 5.304, 20.698], [9.292, 1.547, 20.62], [7.115, 10.381, 22.804], [4.647, 3.19, 14.61], [9.652, 5.259, 24.181], [1.594, 5.017, 16.523], [5.132, 8.436, 22.023], [7.18, 6.971, 21.787], [2.355, 8.244, 20.581], [3.677, 6.811, 23.521], [4.043, 10.569, 22.708], [7.326, 5.826, 14.846], [9.897, 3.599, 18.756], [0.936, 3.622, 20.015], [4.896, 3.711, 19.302], [7.373, 3.94, 17.792], [0.423, 10.318, 23.734], [2.309, 7.438, 17.148], [10.131, 5.495, 11.739], [1.184, 2.982, 15.867], [4.783, 9.408, 19.717], [8.643, 8.635, 18.142], [4.255, 3.302, 16.602], [1.87, 5.29, 12.933], [4.919, 4.694, 13.331], [3.506, 5.185, 17.872], [8.188, 1.969, 18.642], [-0.0, 9.022, 14.137], [0.328, 0.36, 16.058], [-0.031, 0.981, 18.479], [6.433, 7.927, 14.614], [7.473, 6.905, 18.972], [0.392, 6.564, 14.313], [7.171, 9.336, 20.36], [8.88, 0.398, 14.396], [2.446, 1.237, 17.091], [8.448, 2.434, 13.066]]}, "notes_on_the_results": {"known_limit": "Where our DFT code holds a lanthanide's 4f shell in the core, it uses pslibrary's PAW files with an added f projector. That projector was set by agreement with VASP, so a repeat in VASP isn't wholly independent. "}, "run_times": ["melt and quench of 2 cells with the learned potential PET-MAD, 64 runs (164 atoms): 2,916 to 4,838 s each on 4 vCPUs (AMD EPYC, Intel Xeon).", "r²SCAN relaxation in our DFT code, 128 runs (164 atoms): 154 to 1,115 s each on 16 vCPUs (AMD EPYC, Intel Xeon).", "HSE06 single point in our DFT code, 4 runs (164 atoms): 474 to 1,267 s each on 16 vCPUs (AMD EPYC, Intel Xeon)."]}